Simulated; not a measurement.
{"formula": "TaW", "space_group": "P4/nmm", "property": "surface energy and work function", "of": {"face": "(1 0 0)", "termination": "half a plane of TaW, with TaW at 1.60 Å beneath it as cut"}, "method": {"name": "r²SCAN on a slab", "program": "dft", "known_error": "In our r²SCAN tests, work functions were 0.2 eV too low on average and up to 0.7 (37 faces of 16 crystals), and five elements' mean surface energies within 21% of measurement; compounds' are untested."}, "notes": ["The surface stress is rough: in our test on one face of a metal, it went from 0.8 to 1.9 N/m with the mesh and the thickness.", "The cut leaves half of one plane on each side, and a face that ends in a whole plane can have very different values.", "The slab is bare and stoichiometric. A learned potential (PET-OMat) chose its cut and starting positions, from which r²SCAN relaxed it. A reconstruction may have been missed, and no other thickness was tried.", "The values leave out spin–orbit coupling."], "structure": {"origin_choice": 2, "cell": {"a": 3.208, "c": 6.541}, "sites": [["Ta", "2c", 0.25, 0.25, 0.1316], ["W", "2c", 0.25, 0.25, 0.6177]], "relaxed_in": "r²SCAN", "starting_structure": "a calculated one from the Alexandria database", "slab": {"atoms": 40, "thickness_A": 16.0, "surface_cell": {"a": 3.21, "b": 13.08, "gamma": 90.0}}}, "values": {"surface_energy_J_per_m2": 3.66, "work_function_eV": 4.13, "tensile_surface_stress_averaged_over_directions_N_per_m": 3.3, "outer_atoms_move_out_from_slab_middle_A": {"Ta": -0.06, "W": -0.16}}, "ground_state": {"method": "r²SCAN", "program": "dft", "energy_above_hull_meV_per_atom": 24, "magnetic_order": "none"}, "notes_on_the_results": {"notes": ["The cut breaks 23.8 Ta–W (2.80 to 3.36 Å), 19.1 Ta–Ta (2.85 to 3.21 Å) and 19.1 W–W (2.74 to 3.21 Å) bonds per nm², for the two new faces together.", "Another cut of this face gives 3.69 J/m².", "The remaining notes are on the crystal's structure and ground state.", "The crystal lies 24 meV per atom above another structure of this formula, one from OQMD in space group Imma."]}, "run_times": {"this_property": ["The learned potential PET-OMat, first guess at the structure, which DFT may not use (4 atoms): 7 s on 4 vCPUs (AMD EPYC).", "The learned potential PET-OMat, screening and relaxations of candidate slabs, 3 runs (at most 112 atoms): from 15 s (1 face) to 88 s (14 faces) on 16 vCPUs (AMD EPYC), summing to 2.0 min.", "r²SCAN relaxation in a fixed cell, 3 runs (cell with vacuum): from 16 s (20 atoms, 72 k-points, 7 steps) to 94 s (40 atoms, 36 k-points, 6 steps) on 16 vCPUs, summing to 3.0 min.", "r²SCAN relaxation in a fixed cell (8 atoms, 144 k-points, cell with vacuum, 5 steps): 25 s on 4 vCPUs (Intel Xeon).", "r²SCAN single point, 3 runs (cell with vacuum): from 39 s (20 atoms, 153 k-points) to 2.1 min (40 atoms, 85 k-points) on 16 vCPUs (Intel Xeon), summing to 3.8 min.", "r²SCAN single point, 5 runs: from 17 s (4 atoms, 2,890 k-points) to 44 s (8 atoms, 1,785 k-points) on 4 vCPUs (Intel Xeon), summing to 2.5 min.", "Together these used 2.6 vCPU-hours.", "These runs were for 4 cuts of its faces together."]}}